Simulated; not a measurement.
{"formula": "Y3NiSn3", "space_group": "C2/m", "property": "Bader charges", "method": {"name": "r²SCAN, with Bader's analysis of the density", "program": "our DFT code", "known_error": "In our tests on over 100 crystals, our DFT code's and VASP's mean charges of an element differed by 0.01 e in the median, and by about 0.3 e at most, in perchlorates, where our DFT code's match a calculation with all the electrons."}, "notes": ["Sites are numbered by element in the order of the structure's list, and are given only where an element's atoms differ by 0.05 e or more.", "A Bader charge is not an oxidation state: in a salt it's usually smaller, and in an alloy it also counts how the atoms share the space.", "Our own script averages the atoms' charges, and gives any maximum of the density on a bond between two like atoms of a non-metal or metalloid to those atoms.", "Electrons between the atoms, as in an electride, count as an atom's unless the density has a maximum there.", "The values leave out spin–orbit coupling."], "values": {"mean_charges_e": {"Y": 1.57, "Ni": -0.84, "Sn": -1.29}, "charges_of_unlike_sites_e": {"Y1": 1.61, "Y2": 1.51, "Y3": 1.58, "Sn1": -0.77, "Sn2": -1.58, "Sn3": -1.52}, "mean_basin_volumes_Å3": {"Y": 17.6, "Ni": 19.4, "Sn": 33.0}}, "structure": {"cell": {"a": 11.089, "b": 4.448, "c": 14.763, "beta": 109.8}, "sites": [["Y", "4i", 0.027, 0, 0.384], ["Y", "4i", 0.0934, 0, 0.9194], ["Y", "4i", 0.2436, 0, 0.2338], ["Ni", "4i", 0.2562, 0, 0.6076], ["Sn", "4i", 0.3488, 0, 0.4584], ["Sn", "4i", 0.3673, 0, 0.9232], ["Sn", "4i", 0.4645, 0, 0.7585]], "relaxed_in": "r²SCAN", "starting_structure": "a calculated one from the Alexandria database"}, "ground_state": {"method": "r²SCAN", "program": "our DFT code", "energy_above_hull_meV_per_atom": 15, "magnetic_order": "none"}, "run_times": {"this_property": ["Our DFT code, r²SCAN single point with Bader charges (14 atoms, 288 k-points): 26 s on 16 vCPUs (AMD EPYC)."]}}